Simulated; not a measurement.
{"formula": "Ag2Au4Zn9", "space_group": "P-3m1", "property": "relaxed structure and formation energy", "method": {"name": "r²SCAN", "program": "dft", "known_error": "On alloys and other crystals with few anions or none in our tests, it missed measured formation enthalpies by 0.05 eV per atom and volumes by 1.5% on average. Its competing phases and elements may have used any of our builds. Put on one zero, their energies agreed within 0.13 meV per atom in nine of ten, but about one magnetic run in fifty ended in another state."}, "notes": ["A learned potential took the relaxation's first steps, and DFT finished it. No distortion of lower symmetry was looked for, except any that an order of spins or orbitals brings, so the crystal may be unstable against one.", "The values with spin–orbit coupling rest on a further run, with no atom moved. All the others leave it out.", "The hull is built from a list of measured and predicted phases of these elements, in the same method. Most of those were relaxed by a learned potential and then loosely by DFT, which in a few left the potential's cell as it was.", "In our tests the cohesive energies of 22 transition metals missed by 0.4 eV per atom on average, and a compound carries its elements' errors in proportion.", "The states at the Fermi level are averaged over about 0.1 eV.", "A label such as Au1 counts that element's sites, in the structure's order.", "The formation energy is relative to fcc Ag, fcc Au and hcp Zn.", "Our list of phases has no other structure of this formula, so none was compared."], "structure": {"cell": {"a": 4.412, "c": 13.962}, "sites": [["Ag", "2d", "1/3", "2/3", 0.2557], ["Au", "2d", "1/3", "2/3", 0.6332], ["Au", "2d", "1/3", "2/3", 0.8681], ["Zn", "1a", 0, 0, 0], ["Zn", "2c", 0, 0, 0.1858], ["Zn", "2c", 0, 0, 0.3752], ["Zn", "2d", "1/3", "2/3", 0.0611], ["Zn", "2d", "1/3", "2/3", 0.4488]], "relaxed_in": "r²SCAN", "before_relaxation": {"source": "a calculated one from the Alexandria database", "space_group": "P-3m1", "cell": {"a": 4.456, "c": 14.086}, "sites": [["Ag", "2d", "1/3", "2/3", 0.2568], ["Au", "2d", "1/3", "2/3", 0.6403], ["Au", "2d", "1/3", "2/3", 0.866], ["Zn", "1a", 0, 0, 0], ["Zn", "2c", 0, 0, 0.1944], ["Zn", "2c", 0, 0, 0.3901], ["Zn", "2d", "1/3", "2/3", 0.0607], ["Zn", "2d", "1/3", "2/3", 0.453]]}}, "values": {"formation_energy_eV_per_atom": -0.119, "energy_above_hull_meV_per_atom": 53, "cohesive_energy_eV_per_atom": 2.3, "band_gap_eV": 0.0, "states_at_fermi_level_per_eV_per_atom": 0.18, "unenhanced_sommerfeld_coefficient_mJ_per_K2_per_mol_of_atoms": 0.41, "density_g_per_cm3": 11.23, "volume_Å3_per_atom": 15.69, "magnetic_order": "none", "formation_energy_with_spin_orbit_eV_per_atom": -0.129, "band_gap_with_spin_orbit_eV": 0.0, "states_at_fermi_level_with_spin_orbit_per_eV_per_atom": 0.18, "dimensions_of_bonding": 3, "is_polar": false, "nearest_neighbours_Å": {"Au–Zn": 2.55, "Zn–Zn": 2.59, "Ag–Zn": 2.7}, "neighbours": {"Ag": "8 Zn at 2.70 to 3.04 Å and 6 Au (3 at 2.98 and 3 at 3.08 Å)", "Au1": "7 Zn (3 at 2.55, 1 at 2.57 and 3 at 2.79 Å), 3 Ag at 2.98 Å and 1 Au at 3.28 Å", "Au2": "7 Zn (3 at 2.66, 1 at 2.69 and 3 at 2.73 Å), 3 Ag at 3.08 Å and 1 Au at 3.28 Å [3 more Zn at 3.14 Å]", "Zn1": "8 Zn (2 at 2.59 and 6 at 2.69 Å) [cube]", "Zn2": "5 Zn (1 at 2.59, 1 at 2.64 and 3 at 3.09 Å), 3 Au at 2.66 Å and 3 Ag at 2.73 Å", "Zn3": "3 Au at 2.55 Å, 4 Zn (1 at 2.64 and 3 at 2.75 Å) and 3 Ag at 3.04 Å", "Zn4": "9 Zn (3 at 2.69, 3 at 3.07 and 3 at 3.09 Å), 4 Au (1 at 2.69 and 3 at 2.73 Å) and 1 Ag at 2.72 Å", "Zn5": "4 Au (1 at 2.57 and 3 at 2.79 Å), 1 Ag at 2.70 Å and 6 Zn (3 at 2.75 and 3 at 2.92 Å)"}, "lowest_mixture_of_other_formulas": [{"formula": "AuZn3", "space_group": "Pm-3n", "share_of_atoms": 0.533, "formation_energy_eV_per_atom": -0.18, "structure_is_from": "the Materials Project"}, {"formula": "AgAuZn2", "space_group": "Fm-3m", "share_of_atoms": 0.267, "formation_energy_eV_per_atom": -0.158, "structure_is_from": "the Materials Project"}, {"formula": "AgAuZn", "space_group": "P6_3/mmc", "share_of_atoms": 0.2, "formation_energy_eV_per_atom": -0.169, "structure_is_by_analogy": true}], "energy_above_that_mixture_meV_per_atom": 53}, "notes_on_the_results": {"notes": ["No lower state came from starting with parallel spins."]}, "run_times": {"relaxation_and_ground_state": ["The learned potential PET-MAD, first guess at the structure, which DFT may not use (15 atoms): 14 s on 4 vCPUs (Intel Xeon).", "r²SCAN single point, 2 runs (15 atoms): 7 s (192 k-points, light settings) and 8 s (50 k-points, spin-polarised) on 4 vCPUs (AMD EPYC).", "r²SCAN single point, 3 runs (15 atoms): from 8 s to 13 s (both of those: 192 k-points, spin-polarised, light settings) on 16 vCPUs (Intel Xeon), summing to 34 s.", "r²SCAN relaxation, 2 runs (15 atoms): 23 s (484 k-points, 4 steps) and 27 s (225 k-points, 7 steps) on 16 vCPUs (Intel Xeon).", "r²SCAN single point with band energies (15 atoms, 225 k-points, bands at 111 k-points): 32 s on 16 vCPUs (Intel Xeon).", "r²SCAN single point with density of states (15 atoms, 144 k-points, 1,152-point k-mesh for the density of states): 14 s on 16 vCPUs (Intel Xeon).", "r²SCAN+SOC single point with density of states (15 atoms, 144 k-points, 1,152-point k-mesh for the density of states): 53 s on 16 vCPUs (Intel Xeon).", "Together these used 51 vCPU-minutes."]}}